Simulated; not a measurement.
{"property": "core-level binding energies and their shifts (XPS)", "surface": "bare NiSi(010), in the setting Pnma, whose b is the shortest axis", "species": "Hacac (acetylacetone (enol)), adsorbed whole. 2 of its O are each bonded to 1 Si of the surface; 1 of its C is bonded to 1 Si of the surface; 2 of its C are each bonded to 1 Ni of the surface. Within the adsorbate 1 O–H bond opened and 1 O–H bond formed.", "structure_from": "r²SCAN+rVV10 in our DFT code relaxed it, after a search with a learned potential. It's the lowest structure found in which the adsorbate stays whole, and its reactions, which may lead lower, weren't searched for. In that functional it lies at -2.48 eV from the clean slab and the free adsorbate.", "series": ["Core levels after adsorption of the β-diketones on bare NiSi(010), in the setting Pnma, whose b is the shortest axis, changing the end groups", "Core levels after adsorption of Hacac on bare silicides and aluminides, changing the compound"], "slab": "The slab was cut from the bulk crystal, with 5 atomic layers. The lowest 2 are held at the bulk's places. Here its cell has 40 Ni, 40 Si, 5 C, 2 O and 8 H in all, on 1.13 nm², which makes 0.89 of the added species per nm². This five-layer slab takes a (1×2) distortion of up to 0.5 Å, which is calculated and not a measured one, and an adsorbate can change it. The clean face is metastable, as a rearranged form of a slab of 80 atoms lies about 0.1 eV lower in r²SCAN+rVV10.", "definition": "A binding energy is the energy that takes one electron out of that atom's core shell, with the other electrons relaxed and the nuclei held, as in the main line of an X-ray photoelectron spectrum (XPS). It counts from the Fermi level. For a shift from a gas, the clean face's work function is added. A shift is this line less the other, so that a positive one is a higher binding energy. Its initial-state part is the change in the depth of the shell's Kohn–Sham level without a hole, and its final-state part is the rest, which is negative where the hole is better screened. Satellites, multiplets and vibrations are left out.", "method": "Plane-wave PAW DFT in VASP 6.6.1, in r²SCAN, RPBE and PBEsol, all on that one structure, with a cutoff of 450 eV, real-space projectors, Gaussian smearing of 0.15 eV, a shifted 3×3 mesh, and the Coulomb kernel cut off across the vacuum. The PAW files are Ni, Si_GW, C, O and H. Each energy is the difference of two self-consistent total energies, with and without the hole (ΔSCF). The hole is spherical and has no spin, and the rest of the core is frozen. The runs have no spin. The electron goes to the Fermi level. Our own classical correction, for a charge and its mirror image with the calculated dipole, takes out the repulsion of the hole's periodic images. Charges are Bader's, from critic2, and count the hole's own. They're only a rough guide to a shift, since a hole makes its atom's basin swell, and the border between two atoms of one element moves easily. So a species' gain of Bader electrons overstates what the hole draws from the slab, most of all where its atom is bonded to the surface. A bond here is a distance within about 0.4 Å of the sum of two covalent radii.", "scale": "The calculation gives only differences, so each functional is made to match one measured line of each element, which no shift depends on: O 1s at 539.9 eV in H2O gas (as given by Ozaki et al., 2016); C 1s at 290.84 eV in CH4 gas (as given by Wang and Chong, 2025); Ni 2p3/2 at 852.8 eV from the Fermi level in NiAl (as given by Hsu et al., 1988); Si 2p3/2 at 107.1 eV in SiH4 gas (our estimate from the 107.3 eV that Ozaki et al., 2016 give for Si 2p, which we take for the doublet's centre).", "known_errors": "Our lab check was on faces of metals, clean and with atoms or small molecules. r²SCAN missed 19 measured shifts of the substrate's own top atoms by 0.07 eV on average, or 20% of their mean size (RPBE by 0.06 eV and PBEsol by 0.06 eV), and by 0.1 at most, and had the right sign in 15 of the 15 of 0.2 eV or more. It missed 34 binding energies by 0.20 eV on average, or 0.05% (RPBE by 0.26 eV and PBEsol by 0.27 eV), and by 0.7 at most. In a change of those from one species or surface to another it missed by 0.29 eV, or 23% of the changes' mean size. That met our own marks. It had no case like this one, with such a species on this sort of substrate, so these values' errors may be larger. The scale of Ni is set in a metallic crystal, and carries over to other materials less well. On such scales r²SCAN's binding energies of gases were off from measurements by -0.1 to +0.1 eV for Sn, -1.2 to -0.3 eV for Ti, -1.1 to -0.3 eV for Cr, +0.3 to +0.4 eV for Fe and +0.2 to +0.9 eV for Co (at most 0.3%), and no other element was tested. A distance between such a line and another element's has that error too, and shifts between like compounds should be surer. On the molecules by which we chose the PAW files, r²SCAN's shifts differed on average from those of all-electron PySCF, whose whole core relaxes, by 0.03 eV for O (2%; 8 molecules; 0.05 eV in the final-state part alone), 0.05 eV for C (1%; 10 molecules; 0.03 eV in the final-state part alone), 0.08 eV for Ni (8%; 3 molecules; 0.23 eV in the final-state part alone) and 0.18 eV for Si (7%; 6 molecules; 0.11 eV in the final-state part alone). In tests on Al, Cu or Ru, a line moved by 0.02 eV on average and 0.07 at most with the holes twice as far apart, at the same coverage (6 holes, in PBEsol); by 0.01 eV on average and 0.02 at most with a finer k-mesh (6 holes, in PBEsol); by 0.04 eV on average and 0.14 at most with a cutoff of 600 eV and exact projectors (6 holes, in r²SCAN). At the top of a tall species the holes' distance moved one by 0.11 eV. No thicker slab of a metal was tested. No shift of a surface species from a free molecule was checked against measurements, and such a one also has the error of the face's vacuum level. The lines are for this coverage, and include the field of the species in the other cells. In three PBEsol tests outside metals, a quarter of the coverage moved a line by 0.14 to 0.37 eV, or 14 to 27% of the species' change to the vacuum level. A line also depends on its structure: bonds 0.02 Å shorter moved one molecule's Hf 4f by 0.22 eV.", "substrate": {"about": "Its own lines are of a hole in a supercell of 96 atoms of the bulk crystal, at the slab's calculated lattice. The scales' crystals have lattices of their own, so even a pure metal's line can differ a little from the one that sets its scale.", "binding_energy_eV": {"Ni 2p3/2": {"r²SCAN": 853.74, "RPBE": 853.68, "PBEsol": 853.66}, "Si 2p3/2": {"r²SCAN": 99.57, "RPBE": 99.68, "PBEsol": 99.77}}, "clean_face's_work_function_eV": {"r²SCAN": 4.72, "RPBE": 4.54, "PBEsol": 4.73}, "work_function_with_the_species_in_r²SCAN_eV": 3.84}, "lines": [{"line": "O 1s", "atom": "O1", "which_is": "O in Hacac, bonded to H and C, and to Si of the surface", "atoms_like_it_with_itself": 1, "bond_lengths_ang": {"H": [1.03], "C": [1.52], "surface Si": [1.83]}, "hydrogen_bonds": ["donated to O, 1.48 Å from the H"], "height_over_the_clean_face's_outermost_heavy_atom_ang": 1.5, "binding_energy_eV": {"r²SCAN": 533.37, "RPBE": 533.29, "PBEsol": 533.39}, "shifts": [{"from": "free Hacac's O bonded to H and C", "eV": {"r²SCAN": -0.6, "RPBE": -0.75, "PBEsol": -0.6}, "initial-state_part_in_r²SCAN_eV": 2.11, "final-state_part_in_r²SCAN_eV": -2.71}], "in_r²SCAN": {"bader_charge_without_and_with_the_hole_e": [-1.34, -0.85], "species'_gain_of_bader_electrons_with_the_hole": 0.49, "correction_for_the_hole's_images_already_included_eV": -0.01}}, {"line": "C 1s", "atom": "C2", "which_is": "C in Hacac, bonded to 2 C and O, and to Si of the surface", "atoms_like_it_with_itself": 1, "bond_lengths_ang": {"C": [1.51, 1.51], "O": [1.52], "surface Si": [1.97]}, "height_over_the_clean_face's_outermost_heavy_atom_ang": 1.7, "binding_energy_eV": {"r²SCAN": 286.1, "RPBE": 286.03, "PBEsol": 286.16}, "shifts": [{"from": "free Hacac's C bonded to O and 2 C (the one at 292.87 eV in r²SCAN, 1.31, 1.38 and 1.49 Å from its heavy neighbours)", "eV": {"r²SCAN": -2.05, "RPBE": -2.07, "PBEsol": -1.97}, "initial-state_part_in_r²SCAN_eV": 0.67, "final-state_part_in_r²SCAN_eV": -2.72}], "in_r²SCAN": {"bader_charge_without_and_with_the_hole_e": [-0.15, -0.84], "species'_gain_of_bader_electrons_with_the_hole": 0.62, "correction_for_the_hole's_images_already_included_eV": -0.01}}, {"line": "O 1s", "atom": "O3", "which_is": "O in Hacac, bonded to C, and to Si of the surface", "atoms_like_it_with_itself": 1, "bond_lengths_ang": {"C": [1.39], "surface Si": [1.8]}, "hydrogen_bonds": ["accepted from O, 1.48 Å from the H"], "height_over_the_clean_face's_outermost_heavy_atom_ang": 1.6, "binding_energy_eV": {"r²SCAN": 532.4, "RPBE": 532.31, "PBEsol": 532.47}, "shifts": [{"from": "free Hacac's O bonded to C", "eV": {"r²SCAN": -0.1, "RPBE": -0.28, "PBEsol": -0.12}, "initial-state_part_in_r²SCAN_eV": 2.32, "final-state_part_in_r²SCAN_eV": -2.42}], "in_r²SCAN": {"bader_charge_without_and_with_the_hole_e": [-0.83], "species'_gain_of_bader_electrons_with_the_hole": 0.5, "correction_for_the_hole's_images_already_included_eV": -0.01}}, {"line": "C 1s", "atom": "C4", "which_is": "C in Hacac, bonded to 2 C and O, and to Ni of the surface", "atoms_like_it_with_itself": 1, "bond_lengths_ang": {"C": [1.38, 1.49], "O": [1.39], "surface Ni": [2.38]}, "height_over_the_clean_face's_outermost_heavy_atom_ang": 2.0, "binding_energy_eV": {"r²SCAN": 286.22, "RPBE": 286.11, "PBEsol": 286.28}, "shifts": [{"from": "free Hacac's C bonded to O and 2 C (the one at 292.87 eV in r²SCAN, 1.25, 1.43 and 1.50 Å from its heavy neighbours)", "eV": {"r²SCAN": -1.92, "RPBE": -1.98, "PBEsol": -1.83}, "initial-state_part_in_r²SCAN_eV": 1.32, "final-state_part_in_r²SCAN_eV": -3.24}], "in_r²SCAN": {"bader_charge_without_and_with_the_hole_e": [0.39, -0.64], "species'_gain_of_bader_electrons_with_the_hole": 0.8, "correction_for_the_hole's_images_already_included_eV": -0.01}}, {"line": "C 1s", "atom": "C5", "which_is": "C in Hacac, bonded to H and 2 C, and to Ni of the surface", "atoms_like_it_with_itself": 1, "bond_lengths_ang": {"H": [1.09], "C": [1.38, 1.51], "surface Ni": [2.16]}, "height_over_the_clean_face's_outermost_heavy_atom_ang": 2.1, "binding_energy_eV": {"r²SCAN": 284.7, "RPBE": 284.69, "PBEsol": 284.79}, "shifts": [{"from": "free Hacac's C bonded to H and 2 C", "eV": {"r²SCAN": -0.72, "RPBE": -0.83, "PBEsol": -0.72}, "initial-state_part_in_r²SCAN_eV": 1.95, "final-state_part_in_r²SCAN_eV": -2.67}], "in_r²SCAN": {"bader_charge_without_and_with_the_hole_e": [-0.08, -1.23], "species'_gain_of_bader_electrons_with_the_hole": 0.7, "correction_for_the_hole's_images_already_included_eV": -0.02}}, {"line": "C 1s", "atom": "C6", "which_is": "C in Hacac, bonded to 3 H and C", "atoms_like_it_with_itself": 2, "bond_lengths_ang": {"H": [1.09, 1.09, 1.09], "C": [1.51]}, "height_over_the_clean_face's_outermost_heavy_atom_ang": 2.8, "binding_energy_eV": {"r²SCAN": 285.12, "RPBE": 285.14, "PBEsol": 285.09}, "shifts": [{"from": "free Hacac's C bonded to 3 H and C (the one at 291.21 eV in r²SCAN, 1.49 Å from its heavy neighbour)", "eV": {"RPBE": -1.44, "PBEsol": -1.38}, "initial-state_part_in_r²SCAN_eV": 0.69, "final-state_part_in_r²SCAN_eV": -2.06}], "in_r²SCAN": {"bader_charge_without_and_with_the_hole_e": [0.07, -1.11], "species'_gain_of_bader_electrons_with_the_hole": 0.46, "range_of_the_like_atoms'_initial-state_shifts_from_this_one_eV": [0.0, 0.08], "correction_for_the_hole's_images_already_included_eV": -0.08}}, {"line": "Ni 2p3/2", "atom": "Ni7", "which_is": "surface Ni bonded to 4 Si, and to 2 C of the species", "atoms_like_it_with_itself": 1, "bond_lengths_ang": {"Si": [2.27, 2.33, 2.33, 2.34], "species C": [2.16, 2.38]}, "height_over_the_clean_face's_outermost_heavy_atom_ang": 0.2, "binding_energy_eV": {"r²SCAN": 853.03, "RPBE": 852.99, "PBEsol": 852.99}, "shifts": [{"from": "the substrate's own line", "eV": {"r²SCAN": -0.71, "RPBE": -0.68, "PBEsol": -0.67}, "initial-state_part_in_r²SCAN_eV": -0.74, "final-state_part_in_r²SCAN_eV": 0.03}], "in_r²SCAN": {"bader_charge_without_and_with_the_hole_e": [-0.35, 0.0], "correction_for_the_hole's_images_already_included_eV": 0.0}}, {"line": "Si 2p3/2", "atom": "Si8", "which_is": "surface Si bonded to 4 Ni and Si, and to O of the species", "atoms_like_it_with_itself": 2, "bond_lengths_ang": {"Ni": [2.26, 2.36, 2.36, 2.37], "Si": [2.41], "species O": [1.83]}, "height_over_the_clean_face's_outermost_heavy_atom_ang": -0.1, "binding_energy_eV": {"r²SCAN": 100.02, "RPBE": 100.07, "PBEsol": 100.16}, "shifts": [{"from": "the substrate's own line", "eV": {"r²SCAN": 0.46, "RPBE": 0.39, "PBEsol": 0.4}, "initial-state_part_in_r²SCAN_eV": 0.29, "final-state_part_in_r²SCAN_eV": 0.17}], "in_r²SCAN": {"bader_charge_without_and_with_the_hole_e": [0.77, 0.06], "correction_for_the_hole's_images_already_included_eV": 0.0}}, {"line": "Si 2p3/2", "atom": "Si9", "which_is": "surface Si bonded to 4 Ni and Si, and to C of the species", "atoms_like_it_with_itself": 1, "bond_lengths_ang": {"Ni": [2.32, 2.33, 2.42, 2.42], "Si": [2.6], "species C": [1.97]}, "height_over_the_clean_face's_outermost_heavy_atom_ang": 0.0, "binding_energy_eV": {"r²SCAN": 99.38, "RPBE": 99.48, "PBEsol": 99.59}, "shifts": [{"from": "the substrate's own line", "eV": {"r²SCAN": -0.18, "RPBE": -0.2, "PBEsol": -0.18}, "initial-state_part_in_r²SCAN_eV": -0.16, "final-state_part_in_r²SCAN_eV": -0.02}], "in_r²SCAN": {"bader_charge_without_and_with_the_hole_e": [0.84, 0.01], "correction_for_the_hole's_images_already_included_eV": 0.0}}], "agreement_of_the_functionals": {"shifts_whose_sign_they_agree_on": 8, "shifts_whose_sign_they_disagree_on": 0, "other_shifts_within_0.1_eV_of_zero_in_one_or_more": 1, "their_mean_span": "0.10 eV, or 11% of the shifts' mean size"}, "clean_face's_top_atoms'_binding_energies_in_r²SCAN_eV": ["Si bonded to 4 Ni and Si, 0.0 Å deep: 98.99", "Ni bonded to 4 Si, 0.0 Å deep: 852.90", "Si bonded to 5 Ni, 0.0 Å deep: 99.49", "Ni bonded to 5 Si, 0.1 Å deep: 852.82", "Ni bonded to 6 Si, 1.4 Å deep: 853.49", "Si bonded to 6 Ni and Si, 1.7 Å deep: 99.35", "Ni bonded to 6 Si, 2.0 Å deep: 853.55"], "structure": {"about": "In Å, with z along the outward normal. The atoms with lines are numbered, and the rest of the species and the slab's nearest atoms follow.", "cell_ang": [[10.179, 0.0, 0.0], [0.0, 11.095, 0.0], [0.0, 0.0, 21.0]], "atoms": ["O1 0.00 0.00 0.00", "C2 1.07 -1.06 0.23", "O3 -1.91 -1.58 0.11", "C4 -1.03 -2.57 0.54", "C5 0.33 -2.33 0.59", "C6 1.96 -0.53 1.32", "Ni7 0.27 -3.42 -1.27", "Si8 -0.41 0.86 -1.56", "Si9 1.85 -1.72 -1.46", "C -1.67 -3.66 1.34", "H 1.41 -0.35 2.24", "H 2.43 0.41 0.99", "H 2.76 -1.25 1.52", "H 0.91 -3.02 1.20", "H -2.53 -4.09 0.81", "H -0.97 -4.46 1.57", "H -2.04 -3.22 2.27", "H -0.90 -0.49 0.15", "Si -2.84 -1.87 -1.40", "Ni -2.14 2.30 -1.55", "Si 1.27 -4.22 -3.13", "Ni 0.49 -0.74 -3.07", "Si -1.02 -2.46 -2.95", "Si -0.40 -5.64 -1.58", "Ni -2.03 -0.21 -2.89", "Ni 0.39 3.07 -1.66", "Si 1.44 1.47 -2.99", "Ni 3.02 -0.16 -2.89", "Ni 2.90 -3.89 -1.63", "Ni -2.16 -4.11 -1.71", "Si 3.92 -2.33 -2.89", "Si -1.19 3.31 -3.25", "Ni 2.91 2.29 -1.52", "Si -0.47 0.39 -4.77", "Si 2.12 -1.30 -4.72", "Ni 5.51 -3.20 -1.55", "Si 4.62 0.87 -1.47", "Si -2.91 4.53 -1.61", "Ni 0.42 -2.81 -4.78", "Si -3.66 1.41 -2.95"]}, "run_times": ["the ground state of a slab in VASP, in PBEsol and then RPBE and then r²SCAN (95 atoms): 2,071 s on 16 vCPUs (AMD EPYC).", "a core hole of a slab in VASP, in PBEsol and then RPBE and then r²SCAN, 9 runs (95 atoms): 1,235 to 3,099 s each on 16 vCPUs (AMD EPYC, Intel Xeon)."]}